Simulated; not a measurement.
{"material": "amorphous Co₈₃B₁₇", "nominal_atomic_percent": {"B": 17.0, "Co": 83.0}, "how_its_cells_were_made": "The learned potential PET-OMat-S 1.0 cooled 4 melts of about 100 atoms (starting temperature 2500 to 2700 K) at 68 to 74 K/ps, with its pressure corrected to DFT's, to 45% of their starting temperature, and then to 300 K in a few ps. VASP, in r²SCAN at one k-point, with collinear spin from a ferromagnetic start, then relaxed each glass's atoms and volume at 0 K. So fast a quench leaves more disorder than a real glass has, and the composition may really crystallise or unmix.", "cell": "Number 1 of 4. One cell's values scatter about the glass's.", "atoms_in_the_cell": {"B": 17, "Co": 83}, "structure": {"method": "A learned potential's quench, relaxed in r²SCAN by VASP.", "cubic_cell_side_angstrom": 9.975, "positions_angstrom": {"B": [[0.86, 2.95, 0.82], [1.98, 0.33, 8.03], [2.93, 9.16, 1.9], [2.74, 1.96, 4.46], [6.48, 6.59, 2.61], [5.39, 3.61, 5.61], [2.61, 7.41, 7.36], [4.7, 3.88, 1.53], [3.27, 1.03, 1.39], [3.13, 4.97, 1.66], [5.35, 3.94, 3.83], [9.01, 8.31, 1.47], [2.29, 4.71, 4.88], [7.04, 5.32, 7.27], [3.5, 3.64, 8.64], [1.43, 0.0, 2.69], [9.22, 5.09, 2.64]], "Co": [[9.19, 3.04, 2.35], [9.16, 2.22, 9.86], [7.09, 7.36, 6.79], [4.39, 7.99, 2.89], [1.51, 1.05, 0.04], [9.27, 2.34, 6.21], [4.86, 5.52, 2.7], [6.35, 4.99, 0.81], [1.76, 5.3, 9.94], [6.64, 5.24, 5.18], [7.12, 2.66, 1.17], [4.7, 6.92, 6.82], [8.25, 6.68, 3.85], [1.87, 8.24, 3.68], [5.22, 2.89, 9.65], [1.52, 8.49, 8.81], [0.49, 5.59, 4.3], [3.3, 3.25, 6.12], [5.63, 8.46, 8.69], [7.61, 8.01, 9.73], [0.99, 4.33, 6.45], [8.87, 5.72, 6.3], [9.13, 1.43, 4.06], [2.68, 6.07, 3.38], [9.36, 9.52, 9.67], [1.07, 8.8, 1.2], [3.34, 3.62, 3.36], [4.17, 5.12, 9.88], [5.48, 7.29, 0.86], [9.55, 0.74, 1.73], [3.67, 9.17, 7.63], [1.63, 1.95, 2.48], [5.31, 1.99, 7.04], [9.39, 4.57, 0.46], [9.89, 7.65, 5.31], [3.66, 7.17, 9.03], [1.05, 3.08, 4.46], [1.53, 8.98, 6.41], [9.34, 8.1, 7.6], [7.29, 3.45, 6.53], [4.22, 5.33, 5.13], [1.26, 0.54, 4.59], [8.12, 6.42, 1.38], [7.31, 0.8, 2.77], [4.99, 2.01, 2.19], [0.01, 7.07, 9.93], [7.17, 4.0, 8.95], [5.64, 9.32, 6.33], [3.67, 8.36, 5.22], [3.34, 1.66, 8.45], [8.81, 4.06, 4.6], [6.03, 6.22, 8.78], [5.45, 0.69, 9.01], [0.8, 6.24, 7.84], [7.13, 8.47, 2.37], [2.97, 3.02, 0.74], [5.87, 7.35, 4.56], [5.6, 9.81, 4.03], [7.3, 0.32, 0.42], [8.41, 6.03, 8.68], [7.65, 8.87, 4.85], [9.52, 8.98, 3.34], [5.16, 9.74, 1.43], [3.47, 0.69, 5.95], [2.08, 6.61, 5.68], [7.58, 9.59, 7.72], [7.5, 1.82, 8.27], [0.48, 6.72, 2.23], [7.13, 1.1, 5.73], [7.22, 4.65, 2.87], [1.25, 4.38, 2.26], [2.84, 7.12, 1.23], [4.82, 2.01, 4.57], [3.41, 0.34, 3.4], [2.94, 5.29, 7.64], [9.92, 0.87, 8.0], [5.17, 4.38, 7.5], [7.02, 2.69, 4.02], [3.39, 9.45, 9.94], [9.25, 3.92, 7.98], [1.52, 1.82, 6.6], [9.35, 9.94, 5.92], [1.38, 3.26, 8.74]]}}, "density": {"method": "The volume that VASP's r²SCAN gave after the learned potential's quench.", "known_error": "Against 31 measured amorphous metals it was 3% high on average, and its root-mean-square error in a change was 9%.", "g_per_cm3": 8.49}}